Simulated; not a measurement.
{"property": "capture of carriers at a defect's level", "host": "wurtzite ZnO", "formula": "ZnO", "space_group": "P6_3mc", "defect": "S on a site of O", "symbol": "S_O", "level": "(+2/+1)", "series": ["Capture at the levels of S_O in wurtzite ZnO", "Capture at the (+2/+1) level of S_O in wurtzite ZnO, alone and with a neighbouring defect", "Capture at the (+2/+1) level of defects on a site of O in wurtzite ZnO", "Capture at the (+2/+1) level of S on an anion's site, in several hosts"], "method": "Every value is calculated by DFT, and not measured, in our plane-wave PAW DFT code. Each is under its method's name: the screened hybrid HSE06; DD-r²SCAN, which is r²SCAN with a share of 1/ε∞ = 0.229 of unscreened exact exchange; the middle-range hybrid HISS; or plain r²SCAN, whose gap is too narrow. The cell has 140 sites, on r²SCAN's lattice, with one mean-value k-point and smooth cutoffs centred on 510 eV (HSE06 and HISS) and 540 eV (DD-r²SCAN and r²SCAN). Each charge's start came from a search of many sites, shapes and spins in r²SCAN and HSE06, on an earlier build. HSE06 relaxed those starts. To find two states that a downhill path joins, one charge's structure is then given the other charge and relaxed. Each method relaxed both states at those spins, and followed each along the line through the minima, with closed shells kept unpolarised. Lower electronic states were searched for at both minima's structures, and not at the other points. The points take a looser SCF tolerance than the default, which moved a test's energy by under 0.2 meV. Where the carrier leaves its orbital on the defect, the difference of the two curves is extended as a straight line. Levels have Kumagai and Oba's correction (Phys. Rev. B 89, 195205), and count from that method's own band edges. The ions beyond the cell are added, as a second vibration that a point charge displaces, to the relaxation energies, Huang–Rhys factors, light, barriers and cross-sections. Cross-sections follow Alkauskas, Yan and Van de Walle (Phys. Rev. B 90, 075202), on each method's anharmonic curves. All take HSE06's electron–phonon coupling with the bands within 26 meV of the edge, uncorrected for the cell's charge, and a point charge's Sommerfeld factor at HSE06's harmonic mean mass. That analysis is by our own code. There is no spin–orbit coupling, dispersion term, vibrational entropy or narrowing of the gap by vibrations.", "lab_check": {"result": "This kind missed most of the marks that were set before it was compared with measurements. Only its levels passed. The figures are HSE06's, mostly for Si, Ge and GaN, and no gate oxide or silicon nitride was checked.", "levels": "Passed in HSE06 and DD-r²SCAN, and missed in the other two. 55 of 57 were found, and missed by 0.13 eV on average (10% of the gap), and by up to 0.67. DD-r²SCAN's missed by 0.13, HISS's by 0.18 and r²SCAN's by 0.28. Differences within a host missed by 0.14 eV, which is 90% of their mean size, though those over 0.2 eV had the right sign in 93% of pairs. The only three in oxides (Ga₂O₃ and ZnO) were all about 0.4 eV too shallow (34 to 71% of their depth). HSE06's gaps of GaN and AlN are 8% too narrow, and the other hybrids' 5 to 16% too wide. Oxides' gaps may be further off.", "relaxation_energies": "Missed. 20 were too large by 0.17 eV on average (53% of the measured mean), as an offset and not a factor, and the other hybrids' were larger still. In GaN about 0.07 eV of that comes from how the measured ones are defined. Changes within a host were good to 28%, and those over 0.1 eV had the right sign in 96% of pairs. Ten phonon energies were 37% too low, largely as they leave out the ions beyond the cell.", "light": "Missed. All 16 energies were too low, by 0.45 eV on average (17%; DD-r²SCAN's missed by 12% and HISS's by 11%) and by up to 1.3 in ZnO, though changes over 0.2 eV within a host all had the right sign. Ten widths in GaN were within 11% on average, but their order was unreliable.", "cross_sections": "Missed badly. 30 of 44 got a value. The 16 that release under three times their relaxation energy were off by a median factor of 10, and by up to 10⁵. The other 14 were off by a median factor of about 6,000, and by up to 10¹⁰ or more, nearly all too low, as were all 7 at attractive centres.", "barriers": "Missed. The cross-sections' own had a value for only 11, which missed by 0.02 eV on average, or as much as their size. Of the 16 classical barriers on the curves, 8 were under 0.1 eV, and the rest were 0.12 to 2.3 eV. So a high barrier or a small cross-section here doesn't show that the real capture is slow."}, "known_error": "A random sample, of 69 levels of 25 defects, was repeated in HSE06 in a cell about twice as large, at one k-point. In gaps over 2 eV the levels moved by 0.3% of the gap on average, the relaxation energies by 1.5% of their mean and the barriers by 5% of theirs. In narrower gaps those were 1.3%, 7% and 27%, the last mostly in a few cases. Cross-sections typically moved under twofold, but at worst by over 10⁵ (in Ge). By the later, fuller set of those repeats, about one in nine distances between the minima, and one in seven Huang–Rhys factors, moved by 10% or more. Searching 26 crossings in all coordinates changed their barriers by about 20% of their mean, and lowered 5 by over 0.1 eV. In a small cell, VASP's HSE06 repeated 172 sums of the two relaxation energies to 0.3% of their mean in the wider gaps, and to 0.5% in the narrower. In one more it ended in another electronic state, and was 55% higher. A barrier that rests on an extended curve is rough. Searching 61 defects again, with three times the random moves, found a lower state at 7 of their 183 stable charges (4%).", "definitions": "Q is the mass-weighted distance along the straight line from the higher charge's minimum (x = 0) to the lower's (x = 1). A charge's relaxation energy is its energy at the other's structure above its own minimum. Its phonon energy is from the cell's curvature along Q about that minimum, and its Huang–Rhys factor counts the phonons in its relaxation. A barrier on the curves is the least classical energy at which the two states meet, with the carrier at its band's edge. Tunnelling or a crossing off the line can make a real activation energy far lower, and a repulsive centre's field adds to it. Marcus's is (released − λ)²/4λ, for the mean relaxation energy λ, where the two are within twofold. A capture is inverted if it releases more than the final charge's relaxation energy. Light's energies are vertical ones, between the level and that band's edge. They're given where they lie in the gap and both charges keep the carrier on the defect, and don't show that it glows. A width is at half height, for a Gaussian. It takes one vibration along the line for all those in the cell, and so is narrower than they would give wherever soft and stiff ones both take part. A cross-section is for direct capture by many phonons alone, into one final structure, and is the coefficient over √(3kT/m), with the density-of-states mass. It leaves out capture through excited or hydrogen-like states, other vibrations, Auger capture and light, so a real one can be far larger. The carrier is taken to be in its band, though many oxides trap holes by themselves. A host's atom between the sites, with an empty site beside it, has sometimes just swung aside by about 1 Å, with its bonds whole. A small v is a vacancy.", "notes_with_values_in_HSE06_unless_they_name_another_method": ["Some of these results are doubtful; see the notes after them."], "band_gap_eV": {"HSE06": 2.54, "DD-r²SCAN": 3.35, "HISS": 3.46, "r²SCAN": 1.26}, "level_above_valence_band_eV": {"HSE06": 0.2, "DD-r²SCAN": 0.52, "HISS": 0.73}, "distance_between_the_minima_u½Å": {"HSE06": 9.93, "DD-r²SCAN": 9.75, "HISS": 9.38}, "longest_move_of_an_atom_Å": {"HSE06": 1.14, "DD-r²SCAN": 1.13, "HISS": 1.12}, "part_of_each_relaxation_energy_from_ions_beyond_the_cell_eV": 0.21, "states": [{"charge": 2, "net_spin_μB": 0, "structure_in_HSE06": "One O lies between the sites, with 1 S at 1.71 Å and 3 Zn at 2.00 to 2.26 Å. One S lies 0.49 Å from a 4-fold site of O, with 1 O at 1.71 Å and 4 Zn at 2.28 to 2.62 Å. A 4-fold site of O is empty, 1.01 Å from the O and 2.73 Å from the S. Those two atoms are 1.71 Å apart. Of the host's other atoms, these have drawn together: Zn–O from 3.23 to 2.20 Å.", "relaxation_is_a_rough_one_from_an_extended_curve_in": "HSE06 and DD-r²SCAN", "relaxation_energy_eV": {"DD-r²SCAN": 1.92, "HISS": 1.9}, "phonon_energy_meV": {"HSE06": 51, "DD-r²SCAN": 52, "HISS": 57}, "Huang_Rhys_factor": {"HSE06": 46.0, "DD-r²SCAN": 36.0, "HISS": 33.0}}, {"charge": 1, "net_spin_μB": 1, "structure_in_HSE06": "One S lies on a 4-fold site of O, with 4 Zn at 2.28 to 2.33 Å.", "relaxation_is_a_rough_one_from_an_extended_curve_in": "HSE06, DD-r²SCAN and HISS", "relaxation_energy_eV": {"HSE06": 2.85, "DD-r²SCAN": 3.08, "HISS": 3.24}, "phonon_energy_meV": {"HSE06": 32, "DD-r²SCAN": 32, "HISS": 33}, "Huang_Rhys_factor": {"HSE06": 86.0, "DD-r²SCAN": 92.0, "HISS": 96.0}}], "electron_capture": {"reaction": "S_O(+2) + e⁻ → S_O(+1)", "centre": "attractive", "energy_released_eV": {"HSE06": 2.35, "DD-r²SCAN": 2.83, "HISS": 2.73}, "barrier_rests_on_an_extended_curve_in": "HSE06, DD-r²SCAN and HISS", "barrier_on_the_curves_eV": {"HSE06": 0.07, "DD-r²SCAN": 0.02, "HISS": 0.07}, "Marcus's_barrier_eV": {"HSE06": 0.01, "DD-r²SCAN": 0.01, "HISS": 0.0}, "no_cross_section": "No usable electron–phonon coupling was obtained."}, "hole_capture": {"reaction": "S_O(+1) + h⁺ → S_O(+2)", "centre": "repulsive", "energy_released_eV": {"HSE06": 0.2, "DD-r²SCAN": 0.52, "HISS": 0.73}, "Marcus's_barrier_eV": {"HSE06": 0.56, "DD-r²SCAN": 0.39, "HISS": 0.33}, "no_cross_section": "No usable electron–phonon coupling was obtained."}, "agreement_between_methods": {"the_level_lies": {"in the gap's lower half": "HSE06, DD-r²SCAN and HISS"}, "the_lower_barrier_on_the_curves_is": {"the electron's": "HSE06, DD-r²SCAN and HISS"}, "the_electron's_capture_is": {"not inverted": "HSE06, DD-r²SCAN and HISS"}, "the_hole's_capture_is": {"not inverted": "HSE06, DD-r²SCAN and HISS"}, "range_of_λ_among_the_hybrids_as_percent_of_its_mean": 5}, "atoms_in_HSE06": {"orbital_that_takes_the_carrier": "By Löwdin's projections at x = 0.5 and one k-point, which can make like atoms differ, it has 41% on S1 (mostly p) and 24% on O1 (mostly p), and 7% on the half of the atoms that is furthest from the defect.", "bonds_and_near_distances_that_change_most_Å_from_+2_to_+1": ["O1–S1 1.714 → 3.294", "Zn7–O1 3.441 → 1.987", "Zn1–O2 2.197 → 2.824", "Zn1–Zn8 2.704 → 3.000", "Zn1–Zn9 2.704 → 2.993", "Zn1–S1 2.618 → 2.330"], "columns": "atom | place at x = 0, in Å from the defect's middle | move to x = 1, in Å | moments at x = 0 and 1, in μB | Bader charges likewise", "nearest_atoms": ["S1 | 0.71 0.42 1.23 | 0.31 0.17 0.30 | 0.00 0.39 | -0.09 -0.74", "O1 | -0.13 -0.07 -0.18 | -0.52 -0.30 -0.96 | 0.00 0.01 | -1.17 -1.30", "Zn1 | 1.30 0.75 -1.30 | -0.32 -0.17 0.50 | 0.00 0.05 | 1.29 1.26", "Zn2 | -2.23 0.67 -0.26 | 0.02 -0.08 -0.19 | 0.00 0.00 | 1.31 1.31", "Zn3 | -0.54 -2.29 -0.26 | -0.06 0.06 -0.19 | 0.00 0.00 | 1.31 1.31", "Zn4 | -0.94 -0.56 2.46 | 0.07 0.04 -0.21 | 0.00 0.05 | 1.24 1.25", "Zn5 | 2.76 -0.49 2.14 | 0.12 0.00 0.14 | 0.00 0.01 | 1.25 1.24", "Zn6 | 0.95 2.66 2.16 | 0.07 0.08 0.12 | 0.00 0.01 | 1.25 1.24", "Zn7 | -0.58 -0.34 -3.58 | -0.05 -0.03 0.45 | 0.00 0.00 | 1.27 1.31", "O2 | 1.08 0.62 -3.48 | -0.05 -0.03 -0.14 | 0.00 0.00 | -1.31 -1.31", "Zn8 | 2.82 -0.45 -3.19 | -0.14 0.09 0.09 | 0.00 0.01 | 1.30 1.31", "Zn9 | 1.02 2.66 -3.19 | 0.02 -0.17 0.09 | 0.00 0.01 | 1.30 1.31"]}, "curves_in_HSE06": {"columns": "x | Q in u½Å | the cell's energy in eV above its own minimum, of S_O(+2) | of S_O(+1). Brackets mark a point that the curve leaves out, as one charge's electrons are changing their state there or before it, and a dash one that wasn't obtained.", "points": ["-0.24 | -2.35 | 2.676 | (5.092)", "-0.19 | -1.88 | 1.458 | (3.876)", "-0.14 | -1.35 | 0.633 | (3.049)", "-0.10 | -0.95 | 0.278 | (2.687)", "0.00 | 0.00 | 0.000 | (2.346)", "0.10 | 0.99 | 0.175 | 2.089", "0.20 | 1.99 | 0.540 | 1.630", "0.30 | 2.98 | 0.935 | 1.239", "0.40 | 3.97 | 1.259 | 0.951", "0.50 | 4.97 | 1.443 | 0.732", "0.60 | 5.96 | (1.464) | 0.547", "0.70 | 6.95 | (1.352) | 0.374", "0.80 | 7.95 | (1.160) | 0.215", "0.90 | 8.94 | (0.962) | 0.082", "1.00 | 9.93 | (0.857) | 0.000", "1.15 | 11.40 | (1.175) | 0.340", "1.19 | 11.82 | (1.447) | 0.618", "1.27 | 12.59 | (2.268) | 1.450", "1.34 | 13.27 | (3.480) | 2.672"]}, "host_crystal": {"primitive_cell_Å": ["3.2354 0.0000 0.0000", "-1.6177 2.8020 0.0000", "0.0000 0.0000 5.2115"], "supercell_matrix": [[2, 4, -1], [1, -3, -1], [-4, -3, -1]], "nearest_image_Å": 12.4, "means_over_directions_in_r²SCAN": {"optical_permittivity": 4.36, "static_permittivity": 9.08, "mean_longitudinal_optical_phonon_meV": 70}, "masses_of_one_band_and_valley_in_HSE06": {"electron": {"density_of_states": 0.25, "harmonic_mean": 0.25}, "hole": {"density_of_states": 1.7, "harmonic_mean": 0.7}}}, "notes_on_the_results": {"notes_with_values_in_HSE06_unless_they_name_another_method": ["At the other charge's structure S_O(+2) has a lower electronic state than the one whose values are given: by 0.47 eV in HISS (net spin 2 μB).", "S_O(+1) is never the lowest charge (a negative U), by at least 0.11 eV: +2 and 0 are equal at 0.09 eV from the valence band's edge.", "In HSE06 and DD-r²SCAN an atom moves by over 0.6 Å, so one straight vibration describes the change only roughly.", "In HISS the relaxation energy of S_O(+2) is from a calculated point that the curves leave out, where the carrier has partly spread. The extended curve passes above it, at 2.29 eV, since the spreading lowers that point and the extension can overshoot.", "In HISS a curve has a hump between the minima, so the straight line is a poor path, and its barriers, phonon energies and cross-sections may be far off.", "In r²SCAN a carrier spread over the cell on relaxing, so there are no values."]}, "run_times": ["HSE06 relaxation and search for lower electronic states in our DFT code, 3 runs (140 atoms): 18 to 67 s each on one H100.", "HSE06 in our DFT code: both charges' relaxations, the points of both curves, and the searches for lower electronic states (140 atoms): 254 s on one H100.", "HSE06 relaxation of the perfect supercell, and band edges in the primitive cell, in our DFT code (140 atoms): 13 s on one H200.", "DD-r²SCAN in our DFT code: both charges' relaxations, the points of both curves, and the searches for lower electronic states (140 atoms): 321 s on one H100.", "DD-r²SCAN relaxation of the perfect supercell, and band edges in the primitive cell, in our DFT code (140 atoms): 17 s on one H200.", "HISS in our DFT code: both charges' relaxations, the points of both curves, and the searches for lower electronic states (140 atoms): 327 s on one H100.", "HISS relaxation of the perfect supercell, and band edges in the primitive cell, in our DFT code (140 atoms): 26 s on one H200.", "r²SCAN in our DFT code: both charges' relaxations, the points of both curves, and the searches for lower electronic states (140 atoms): 993 s on 32 vCPUs (AMD EPYC 9755).", "r²SCAN relaxation of the perfect supercell, and band edges in the primitive cell, in our DFT code (140 atoms): 12 s on 32 vCPUs (AMD EPYC)."]}